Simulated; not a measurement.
{"formula": "Sc12In3Sn", "space_group": "P4/mmm", "property": "orbital make-up of the electronic states", "method": {"name": "r²SCAN, with Löwdin's projections of the states", "program": "our DFT code", "known_error": "In our tests on 61 crystals, our DFT code and VASP agreed within 0.05 eV on a centre and 1 point on a share nine times in ten, but another choice of orbitals often changes a share by 10 to 60% of itself, and typically moves a centre by 0.1 eV, or by 0.3 for an early metal's d and 0.7 for a metal's p."}, "notes": ["Our DFT code projects the states on free atoms' orbitals, made orthogonal by Löwdin's method, and our own script averages over energy, so counts and shares are approximate.", "A shell's centre is the mean energy of the middle 80% of its filled states, over all its element's atoms, and its marks are the means around their 10% and 90% points. Its count includes its share of the bonds, so a formally empty shell has one too.", "Energies are from the Fermi level, and states are counted down to −17 eV. A shell may have gaps between its marks, so its centre is a mean and needn't be a level. Weight in a distant band can pull a mark far out, and the centre too.", "Densities of states are of both spins, and are converged to about 5%, except beside narrow peaks and in dips. Those at the Fermi level are averaged over about 0.1 eV, so beside a steep edge they take in its tail.", "The rest of the states lies in shells that aren't named, such as most elements' outer s, or in no orbital, as between the atoms. Most metals' empty p shells aren't projected on, so their neighbours' counts and shares take in part of that weight.", "The d shell of Sc is wide enough to take in part of the neighbours' states, so its weight in the filled states and at the Fermi level can be too high.", "These states are calculated without spin–orbit coupling, which would split In 5p and Sn 5p.", "The remaining notes are on the crystal's structure and ground state.", "r²SCAN can give a metal moments that are too large, or that the real one lacks, and can choose the wrong order."], "structure": {"cell": {"a": 4.522, "c": 18.099}, "sites": [["Sc", "1a", 0, 0, 0], ["Sc", "1b", 0, 0, 0.5], ["Sc", "2g", 0, 0, 0.2503], ["Sc", "4i", 0, 0.5, 0.125], ["Sc", "4i", 0, 0.5, 0.3749], ["In", "1c", 0.5, 0.5, 0], ["In", "2h", 0.5, 0.5, 0.25], ["Sn", "1d", 0.5, 0.5, 0.5]], "relaxed_in": "r²SCAN", "starting_structure": "a calculated one from the Alexandria database"}, "values": {"filled_shells": {"Sc 3d": {"electrons_per_atom": 1.8, "centre_eV": -1.11, "lower_mark_eV": -3.3, "upper_mark_eV": -0.2}, "In 5s": {"electrons_per_atom": 1.2, "centre_eV": -5.91, "lower_mark_eV": -6.8, "upper_mark_eV": -3.7}, "In 5p": {"electrons_per_atom": 2.9, "centre_eV": -1.93, "lower_mark_eV": -3.6, "upper_mark_eV": -0.8}, "Sn 5s": {"electrons_per_atom": 1.4, "centre_eV": -7.94, "lower_mark_eV": -8.5, "upper_mark_eV": -5.8}, "Sn 5p": {"electrons_per_atom": 3.5, "centre_eV": -2.64, "lower_mark_eV": -4.0, "upper_mark_eV": -1.3}}, "states_at_the_fermi_level_per_eV_per_atom": 0.69, "mean_states_per_eV_per_atom_in_ranges_from_the_fermi_level": {"−1.5 to 0 eV": 0.95, "−0.3 to 0 eV": 0.78, "0 to 0.3 eV": 0.71, "0 to 1.5 eV": 1.09}, "shares_at_the_fermi_level_percent": {"Sc 3d": 80, "In 5p": 8, "Sn 5p": 2, "the rest": 9}, "states_at_the_fermi_level_per_eV_per_atom_of_its_element": {"Sc 3d": 0.74, "In 5s": 0.008, "In 5p": 0.29, "Sn 5s": 0.006, "Sn 5p": 0.27}}, "ground_state": {"method": "r²SCAN", "program": "our DFT code", "energy_above_hull_meV_per_atom": 16, "magnetic_order": "ferromagnetic"}, "notes_on_the_results": {"notes": ["Within 1.5 eV of the Fermi level the density of states, per eV and atom and averaged over about 0.1 eV, is highest (1.94) at +0.90 eV. It stays above half of that from +0.48 to +1.13 eV. Within 1.5 eV of the Fermi level it is lowest (0.67) at −0.10 eV."]}, "run_times": {"this_property": ["Our DFT code, r²SCAN single point with density of states (16 atoms, 192 k-points, 900-point k-mesh for the density of states, spin-polarised): 96 s on 16 vCPUs (AMD EPYC)."]}}